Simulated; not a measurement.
{"title": "First ligand exchange, on hydroxylated β-Ga₂O₃(010), with 5.8 terminal OH and 5.8 bridging OH per nm²: Sn(NMe₂)₄ binds at O–H and loses NMe₂ as HNMe₂", "sort": "first ligand exchange", "process": "Steps of this sort occur in a precursor's half-cycle of atomic layer deposition. These molecules and this surface are one of many combinations that were calculated for comparison, and need not be a working process.", "equation": "O–H* + Sn(NMe₂)₄ → O–Sn(NMe₂)₃* + HNMe₂", "notation": "A star marks what is bound to the surface. NMe₂ is dimethylamido.", "surface": "hydroxylated β-Ga₂O₃(010), with 5.8 terminal OH and 5.8 bridging OH per nm²", "molecules": ["Sn(NMe₂)₄, tetrakis(dimethylamido)tin (TDMASn)", "HNMe₂, dimethylamine"], "series": [{"series": "on several surfaces: Sn(NMe₂)₄ binds at X–H and loses NMe₂ as HNMe₂", "what_changes": "the surface", "here": "hydroxylated β-Ga₂O₃(010), with 5.8 terminal OH and 5.8 bridging OH per nm²"}, {"series": "on hydroxylated β-Ga₂O₃(010), with 5.8 terminal OH and 5.8 bridging OH per nm²: M(NMe₂)₄ binds at O–H and loses NMe₂ as HNMe₂", "what_changes": "the central atom M", "here": "Sn"}], "method": {"slab": "The slab was cut from the bulk crystal, with 6 planes, of which the lowest 2 are held. Water was split on it, at places that were sought with the learned potential PET-MAD and ranked in r²SCAN+rVV10. Its back has the same ending, which is held too. The cell has r²SCAN+rVV10's own lattice constants. For this record DFT relaxed all but the 64 held atoms of the slab's 168 (Ga₄₈H₃₂O₈₈), in a periodic cell of 11.59 by 12.21 Å at 104° (1.37 nm²) that is 30 Å high. Any DFT that went into making the slab beforehand, as for its lattice constants, was done in our DFT code, another plane-wave PAW code.", "dft": "Plane-wave PAW DFT in VASP 6.6.1, with a cutoff of 500 eV, the Γ point alone, Gaussian smearing of 0.01 eV and a dipole correction. Each gas is one molecule in a box, at the same cutoff. The PAW datasets are VASP's C_GW_new, Ga_d, H_GW, N_GW_new, O_GW_new and Sn_d, whose projectors are applied in real space on slabs. Structures were converged on r²SCAN+rVV10's own forces, to 0.03 eV/Å unless a doubt says otherwise, by our optimiser, in which a learned potential only chooses the next point. Each energy is then a single point from a fresh start, with its total moment held at a whole number. Where a closed shell on a slab had orbitals that polarise easily, or a narrow gap, a start with opposed moments was tried too, and a triplet if that won, if the gap was narrow or, in r²SCAN+rVV10, if one atom had filled and empty levels close together. A molecule with a small gap was tried at other total moments. Other methods began from r²SCAN+rVV10's moments, and on a slab kept an open shell's total. The lowest state is given, and that search can miss a lower one. The values in HSE06-D3(BJ), rev-vdW-DF2 and RPBE are such single points on r²SCAN+rVV10's structures, and not those methods' own minima or saddles. RPBE has no dispersion term, so can put a state that dispersion binds, as it does a large adsorbed molecule, far too high. Short launches in RPBE start each run, seed its spins, and print the charges of r²SCAN+rVV10's orbitals, which they then hold still. Their energies and forces, of which VASP can warn, aren't used.", "search": "Paths were searched with the potential PET-MAD (PET-MAD-S 1.6, learned from r²SCAN without spin), with D3(BJ) added. From 32 choices of reacting atoms it relaxed 224 poses with the bonds half made, tried to climb from 32 of them to saddles, and drove the bonds from 20 other starts, and found 43 paths, repeats included. The choices were of these sorts: at an OH bonded to one Ga, with that group's own hydrogen; at an OH bonded to one Ga, with the proton of a neighbour, an OH bonded to one Ga; at an OH bonded to one Ga, with the proton of a neighbour, an OH bonded to two Ga; at an OH bonded to two Ga, with that group's own hydrogen, from a start that also touches an OH bonded to one Ga; at an OH bonded to one Ga, with that group's own hydrogen, from a start that also touches an OH bonded to two Ga. A second learned potential made 192 further searches for saddles and relaxed 200 poses of the adsorbed gas. The path that is given began as the second potential's proposal. 6 of the lowest paths were then tried in DFT. The record gives one that runs downhill from the gas if there is one, and otherwise the lowest, preferring those without side reactions. Each saddle has a negative curvature in DFT, and was followed down on both sides. A lower path, or another reaction altogether, may exist. Any barrier between the gas and the path's start wasn't searched for in DFT.", "zero_point_terms": "They are harmonic, from the vibrations of 16 atoms at and around the reacting bonds, with all the others held. Each is for r²SCAN+rVV10's own states, and needn't suit a method whose value is between others. None is given for a value whose free molecule isn't wholly among those atoms. DFT's are from central differences of 0.03 Å, which soften the turning of an X–H, so that a free H₂'s or HF's reads up to about 200i cm⁻¹. "}, "known_errors": ["This sort of step missed our check against measurements. Against 4 measured apparent activation energies, of silanes with silica's OH and of water with Al–CH₃, with zero-point terms added, r²SCAN+rVV10 was off by 0.27 eV on average (31% of their mean size), and too low in 2. On the same structures the error was 0.26 eV (30%) in HSE06-D3(BJ), 0.28 eV (33%) in rev-vdW-DF2, 0.48 eV (56%) in RPBE. Of 5 differences over 0.3 eV between those cases, r²SCAN+rVV10 had the right sign in 3, and was off by 0.45 eV (55%) on average. One reference was measured in supercritical CO₂, and one is our slope through two measured rates. No barrier of a metal precursor, or on a nitride, was checked. As a rough test of energies, one molecule's ligand exchanges in r²SCAN+rVV10 released this share of a whole cycle's measured heat, which includes the film's condensation: 72% for Al₂O₃. These checks, and any counts of repeated searches, are from calculations in our DFT code, another code. On our DFT code's structures for 81 cases, VASP's barriers and energies differed from that code's by a mean 0.016 eV in r²SCAN+rVV10 (1.4% of their mean size), by 0.009 eV or less in HSE06-D3(BJ) and RPBE (under 1%), and by 0.031 eV in rev-vdW-DF2 (3%). In the 38 quickest of 64 cases that were repeated whole, r²SCAN+rVV10's values differed by a median 0.013 eV (1%). But three of those searches ended with another path or site, and had values up to fourfold, or 1.5 eV, apart.", "In 97 random steps of this kind, searched with one potential, a second search with twice the tries found a path more than 0.1 eV lower, or one with no barrier, in 16, where barriers averaged 0.9 eV. Three slower ones hadn't ended, and neither search can find a mechanism that wasn't among its routes.", "In our DFT code, a finer k-mesh moved barriers and reaction energies by under 0.01 eV on average (under 1%), and by 0.17 eV at most.", "Energies are electronic ones, extrapolated to no smearing, with no zero-point, thermal or entropy terms and no spin–orbit coupling. They hold for this slab and coverage, and the slab's size wasn't varied for this case."], "doubts": ["Some of these results are doubtful; see the notes after them."], "reacting_bonds": {"site_and_mechanism": "at an OH bonded to one Ga, with that group's own hydrogen", "bonds_to_form": ["H161–N171", "Sn169–O155"], "bonds_to_break": ["O155–H161"], "bonds_free_to_break_or_stay": ["Sn169–N171"]}, "outcome": "One saddle was found on the path. The path's largest rise is from the path's end to the products apart.", "values": [{"quantity": "barrier", "definition": "The energy of the saddle less that of the adsorbed complex. The path itself starts 0.20 eV above the latter, and no barrier between those two was calculated. In RPBE, another of the path's saddles or minima gives a larger value, which is the one given.", "eV": {"r²SCAN+rVV10": 0.37, "HSE06-D3(BJ)": 0.33, "rev-vdW-DF2": 0.18, "RPBE": 0.32}, "agreement": "The slab's 3 methods with dispersion span 0.19 eV, or 51% of r²SCAN+rVV10's value.", "zero_point_term_to_add_eV": {"r²SCAN+rVV10": -0.08}}, {"quantity": "saddle's energy from the gas", "definition": "The energy of the saddle less that of the reactants apart. It's negative where the saddle lies below the gas's level.", "eV": {"r²SCAN+rVV10": -1.34, "HSE06-D3(BJ)": -1.12, "rev-vdW-DF2": -1.16, "RPBE": 1.0}, "agreement": "The slab's 3 methods with dispersion agree on the sign, and span 0.22 eV, or 16% of r²SCAN+rVV10's value. RPBE, without dispersion, has the opposite sign to r²SCAN+rVV10."}, {"quantity": "reverse barrier", "definition": "The energy of the saddle less that of the path's end.", "eV": {"r²SCAN+rVV10": 0.58, "HSE06-D3(BJ)": 0.53, "rev-vdW-DF2": 0.47, "RPBE": 0.33}, "agreement": "The slab's 3 methods with dispersion span 0.11 eV, or 19% of r²SCAN+rVV10's value.", "zero_point_term_to_add_eV": {"r²SCAN+rVV10": -0.16}}, {"quantity": "largest rise", "definition": "Each method's own largest rise from one state to a later one, between the reactants and the products, among the states that it calculated. In r²SCAN+rVV10 it's from the path's end to the products apart.", "eV": {"r²SCAN+rVV10": 0.69, "HSE06-D3(BJ)": 0.4, "rev-vdW-DF2": 0.53, "RPBE": 1.2}, "agreement": "The slab's 3 methods with dispersion span 0.29 eV, or 42% of r²SCAN+rVV10's value.", "zero_point_term_to_add_eV": {"r²SCAN+rVV10": -0.1}}, {"quantity": "adsorption energy", "definition": "The energy of the adsorbed complex less that of the reactants apart. It's negative where the gas binds, before it reacts. Only places near the reacting sites were searched.", "eV": {"r²SCAN+rVV10": -1.71, "HSE06-D3(BJ)": -1.45, "rev-vdW-DF2": -1.34, "RPBE": 1.2}, "agreement": "The slab's 3 methods with dispersion agree on the sign, and span 0.37 eV, or 22% of r²SCAN+rVV10's value. RPBE, without dispersion, has the opposite sign to r²SCAN+rVV10."}, {"quantity": "reaction energy", "definition": "The energy of the products apart less that of the reactants apart. It's negative where the step releases energy. The surface after was relaxed from this path's end, and may not be in its lowest form.", "eV": {"r²SCAN+rVV10": -1.24, "HSE06-D3(BJ)": -1.24, "rev-vdW-DF2": -1.1, "RPBE": -0.11}, "agreement": "The slab's 3 methods with dispersion agree on the sign, and span 0.14 eV, or 11% of r²SCAN+rVV10's value. RPBE, without dispersion, has the same sign as r²SCAN+rVV10."}, {"quantity": "reaction energy to the lowest product found", "definition": "The same equation's energy, to the lowest product of a separate search over sites and conformers, which a learned potential proposed and DFT relaxed. No path to that product was calculated. This case's series take this value. Its route or site, before it relaxed: from another case's search. In it O135 is bonded to Ga109, Ga127 and Sn169; O153 is bonded to H167, Ga125 and Sn169; Sn169 is bonded to O135, N171, O153, N189 and N198. The surface has also rebuilt (Ga116–O155 and Ga125–O155 formed, and Ga116–O137 and Ga127–O155 parted), which the value includes. It's the lower of the two in r²SCAN+rVV10, but in RPBE the product of the plain reaction energy lies lower.", "eV": {"r²SCAN+rVV10": -2.44, "HSE06-D3(BJ)": -2.12, "rev-vdW-DF2": -1.9, "RPBE": 0.42}, "agreement": "The slab's 3 methods with dispersion agree on the sign, and span 0.54 eV, or 22% of r²SCAN+rVV10's value. RPBE, without dispersion, has the opposite sign to r²SCAN+rVV10."}, {"quantity": "reaction energy before anything leaves", "definition": "The energy of the path's end less that of the reactants apart.", "eV": {"r²SCAN+rVV10": -1.93, "HSE06-D3(BJ)": -1.65, "rev-vdW-DF2": -1.63, "RPBE": 0.67}, "agreement": "The slab's 3 methods with dispersion agree on the sign, and span 0.30 eV, or 16% of r²SCAN+rVV10's value. RPBE, without dispersion, has the opposite sign to r²SCAN+rVV10."}, {"quantity": "desorption energy of what leaves", "definition": "The energy of the products apart less that of the path's end. It includes the surface's relaxation afterwards, and no barrier to it was searched for.", "eV": {"r²SCAN+rVV10": 0.69, "HSE06-D3(BJ)": 0.4, "rev-vdW-DF2": 0.53, "RPBE": -0.78}, "agreement": "The slab's 3 methods with dispersion agree on the sign, and span 0.29 eV, or 42% of r²SCAN+rVV10's value. RPBE, without dispersion, has the opposite sign to r²SCAN+rVV10.", "zero_point_term_to_add_eV": {"r²SCAN+rVV10": -0.1}}], "rate_constants": {"about": "log₁₀ of rates in s⁻¹ over one saddle at one site, by harmonic transition-state theory. Each takes its method's energies, and r²SCAN+rVV10's quantum vibrations of the atoms that the zero-point terms cover, with those under 50 cm⁻¹ raised to that. The spread is that of the methods with dispersion. It isn't the whole error, since tunnelling, other paths, anharmonic motion and the other atoms' entropy are left out. None is given where a barrier is too low for the theory, or from a molecule that the method binds by under 3kT. They haven't been checked against measurements, and aren't rates of growth or etching.", "tables": [{"of": "From the adsorbed complex over the saddle. The molecule can desorb instead, so this doesn't rank gases by how readily they react. In RPBE another saddle or minimum gives a larger rise, so there the step is probably slower. The products lie above this saddle, so the whole step can be far slower.", "rates": [{"celsius": 100, "log10_per_second": {"r²SCAN+rVV10": 8.5, "HSE06-D3(BJ)": 9.1, "rev-vdW-DF2": 11.1, "RPBE": null}, "spread_in_decades": 2.6}, {"celsius": 200, "log10_per_second": {"r²SCAN+rVV10": 9.4, "HSE06-D3(BJ)": 9.8, "rev-vdW-DF2": 11.4, "RPBE": null}, "spread_in_decades": 2.0}, {"celsius": 300, "log10_per_second": {"r²SCAN+rVV10": 10.0, "HSE06-D3(BJ)": 10.3, "rev-vdW-DF2": 11.6, "RPBE": null}, "spread_in_decades": 1.6}, {"celsius": 400, "log10_per_second": {"r²SCAN+rVV10": 10.4, "HSE06-D3(BJ)": 10.7, "rev-vdW-DF2": 11.8, "RPBE": null}, "spread_in_decades": 1.4}]}, {"of": "Backwards from the path's end over the saddle. The molecule can desorb instead, so this doesn't rank gases by how readily they react.", "rates": [{"celsius": 100, "log10_per_second": {"r²SCAN+rVV10": 6.9, "HSE06-D3(BJ)": 7.7, "rev-vdW-DF2": 8.4, "RPBE": null}, "spread_in_decades": 1.5}, {"celsius": 200, "log10_per_second": {"r²SCAN+rVV10": 8.1, "HSE06-D3(BJ)": 8.8, "rev-vdW-DF2": 9.3, "RPBE": null}, "spread_in_decades": 1.2}, {"celsius": 300, "log10_per_second": {"r²SCAN+rVV10": 9.0, "HSE06-D3(BJ)": 9.5, "rev-vdW-DF2": 10.0, "RPBE": null}, "spread_in_decades": 1.0}, {"celsius": 400, "log10_per_second": {"r²SCAN+rVV10": 9.6, "HSE06-D3(BJ)": 10.0, "rev-vdW-DF2": 10.4, "RPBE": null}, "spread_in_decades": 0.8}]}]}, "notes": ["HSE06-D3(BJ)'s exact exchange is on VASP's coarser grid (PRECFOCK = Fast). "], "states": {"about": "All of these are r²SCAN+rVV10's, unless a key names another method. An atom's number is its place in the cell, and a bonded neighbour is any atom within about 1.3 times the sum of the covalent radii, which at a saddle can be a mere contact. Energies count from the surface before the step, with any arriving gas far away. An imaginary wavenumber is from DFT's curvature along a direction that the optimiser's model gave, so its size is roughly a lower limit. Stiff vibrations are the harmonic ones above 1300 cm⁻¹, of the atoms around the reacting bonds alone. A slab's gap and edges are those of the whole thin slab at its k-points, surface states and underside included, so they aren't the material's own. Where a molecule has no bound empty level, its LUMO is a state of its box. The dipole is the whole cell's, and is positive where its positive end is on top. Bader's charges are from VASP's smooth valence density, in basins that critic2 found, and in tests lay up to 0.23 e from those of our DFT code (about 6% of Si's, and 10% of H's). ", "in_order": [{"state": "the surface before the step", "is": "a minimum", "lengths_Å": {"O155–H161": 0.96}, "stiff_vibrations_per_cm": [3797], "bonded_neighbours_Å": {"O155": "H161 0.96, Ga127 1.87", "H161": "O155 0.96"}, "bader_charges_e": {"O155": -1.3, "H161": 0.64}, "gap_eV": {"r²SCAN+rVV10": 3.4, "HSE06-D3(BJ)": 4.62}, "band_edges_from_the_vacuum_eV": {"r²SCAN+rVV10": {"highest_filled": -6.92, "lowest_empty": -3.52}, "HSE06-D3(BJ)": {"highest_filled": -7.79, "lowest_empty": -3.17}}, "dipole_e_Å": -0.05}, {"state": "the arriving gas", "is": "a molecule of SnC₈H₂₄N₄", "lengths_Å": {"Sn169–N171": 2.04}, "bonded_neighbours_Å": {"Sn169": "N171 2.04, N198 2.04, N180 2.04, N189 2.04", "N171": "C172 1.45, C170 1.45, Sn169 2.04"}, "bader_charges_e": {"Sn169": 2.08, "N171": -1.27}, "homo_lumo_gap_eV": {"r²SCAN+rVV10": 3.87, "HSE06-D3(BJ)": 4.81}}, {"state": "the adsorbed complex", "is": "a minimum off the path, the lowest that was found with the gas whole, which may lie at another site", "energy_eV": -1.71, "lengths_Å": {"Sn169–N171": 2.08, "Sn169–O155": 2.22, "N198–Ga127": 2.22}, "bonded_neighbours_Å": {"Ga127": "O129 1.91, O135 1.94, O155 2.00, O107 2.01, O112 2.19, N198 2.22", "O155": "H161 0.98, Ga127 2.00, Sn169 2.22", "Sn169": "N180 2.05, N171 2.08, N189 2.12, N198 2.18, O155 2.22", "N171": "C170 1.44, C172 1.45, Sn169 2.08", "N198": "C199 1.48, C197 1.48, Sn169 2.18, Ga127 2.22"}, "bader_charges_e": {"Ga127": 1.95, "O155": -1.35, "Sn169": 2.16, "N171": -1.3, "N198": -1.22, "sum over the atoms from the gas": 0.15}, "gap_eV": {"r²SCAN+rVV10": 1.5, "HSE06-D3(BJ)": 2.5}, "dipole_e_Å": 0.16, "other_bonds_since_the_reactants": "Ga127–N198 formed"}, {"state": "the path's start", "is": "a minimum", "energy_eV": -1.52, "lengths_Å": {"H161–N171": 1.88, "Sn169–O155": 2.57, "O155–H161": 0.99, "Sn169–N171": 2.09}, "bonded_neighbours_Å": {"O155": "H161 0.99, Ga127 1.89, Sn169 2.57", "H161": "O155 0.99", "Sn169": "N189 2.03, N180 2.05, N171 2.09, N198 2.11, O155 2.57", "N171": "C172 1.46, C170 1.46, Sn169 2.09"}, "bader_charges_e": {"O155": -1.33, "H161": 0.64, "Sn169": 2.12, "N171": -1.25, "sum over the atoms from the gas": 0.11}, "gap_eV": {"r²SCAN+rVV10": 1.26, "HSE06-D3(BJ)": 2.25}, "dipole_e_Å": -0.03}, {"state": "the saddle", "is": "a saddle", "energy_eV": -1.34, "lengths_Å": {"H161–N171": 1.31, "Sn169–O155": 2.4, "O155–H161": 1.2, "Sn169–N171": 2.15}, "angles_deg": {"O155–H161–N171": 145, "Sn169–N171–H161": 79, "H161–O155–Sn169": 70, "N171–Sn169–O155": 63}, "imaginary_wavenumber_per_cm": 971, "bonded_neighbours_Å": {"O155": "H161 1.20, Ga127 1.87, Sn169 2.40", "H161": "O155 1.20, N171 1.31", "Sn169": "N189 2.03, N180 2.05, N198 2.10, N171 2.15, O155 2.40", "N171": "H161 1.31, C172 1.46, C170 1.47, Sn169 2.15"}, "bader_charges_e": {"O155": -1.3, "H161": 0.56, "Sn169": 2.13, "N171": -1.25}, "gap_eV": {"r²SCAN+rVV10": 1.44, "HSE06-D3(BJ)": 2.44}, "dipole_e_Å": 0.09}, {"state": "the path's end", "is": "a minimum", "energy_eV": -1.93, "lengths_Å": {"H161–N171": 1.02, "Sn169–O155": 2.08, "O155–H161": 2.33, "Sn169–N171": 2.29}, "bonded_neighbours_Å": {"O155": "Ga127 1.86, Sn169 2.08", "H161": "N171 1.02", "Sn169": "N189 2.04, N180 2.09, N198 2.12, N171 2.29, O155 2.08", "N171": "H161 1.02, C170 1.48, C172 1.48, Sn169 2.29"}, "bader_charges_e": {"O155": -1.3, "H161": 0.48, "Sn169": 2.2, "N171": -1.21}, "gap_eV": {"r²SCAN+rVV10": 1.27, "HSE06-D3(BJ)": 2.26}, "dipole_e_Å": 0.11}, {"state": "the surface after the step", "is": "a minimum", "lengths_Å": {"Sn169–O155": 1.96}, "bonded_neighbours_Å": {"O155": "Ga127 1.87, Sn169 1.96", "Sn169": "O155 1.96, N180 2.01, N189 2.03, N198 2.09"}, "bader_charges_e": {"O155": -1.28, "Sn169": 2.15}, "gap_eV": {"r²SCAN+rVV10": 1.87, "HSE06-D3(BJ)": 2.89}, "band_edges_from_the_vacuum_eV": {"r²SCAN+rVV10": {"highest_filled": -4.99, "lowest_empty": -3.12}, "HSE06-D3(BJ)": {"highest_filled": -5.66, "lowest_empty": -2.77}}, "dipole_e_Å": 0.24}, {"state": "the leaving gas", "is": "a molecule of C₂H₇N", "lengths_Å": {"H161–N171": 1.01}, "bonded_neighbours_Å": {"H161": "N171 1.01", "N171": "H161 1.01, C172 1.45, C170 1.45"}, "bader_charges_e": {"H161": 0.39, "N171": -1.11}, "homo_lumo_gap_eV": {"r²SCAN+rVV10": 5.11, "HSE06-D3(BJ)": 5.59}}]}, "structures": {"about": "Positions in Å of the reacting groups and the atoms that hold them, with the vacuum along +z. The slab is periodic in its plane, so two bonded atoms may be printed a cell apart. The minima and saddles are r²SCAN+rVV10's.", "the path's start": "Ga127 5.50 7.82 15.56; O155 4.34 7.53 17.02; H161 3.80 8.31 17.32; Sn169 4.26 7.24 19.58; C170 2.80 9.83 19.77; N171 2.87 8.65 18.92; C172 1.53 8.21 18.52; H173 2.26 9.67 20.71; H174 2.29 10.63 19.22; H175 3.81 10.18 20.00; H176 1.60 7.41 17.77; H177 0.99 9.05 18.07; H178 0.90 7.84 19.35; C179 5.09 7.04 22.53; N180 4.04 7.39 21.60; C181 2.72 7.30 22.19; H182 6.06 7.06 22.03; H183 4.95 6.04 22.97; H184 5.12 7.76 23.37; H185 2.51 6.29 22.60; H186 2.60 8.01 23.03; H187 1.94 7.53 21.46; C188 7.05 7.12 18.41; N189 6.25 7.62 19.49; C190 6.67 8.94 19.91; H191 8.10 7.03 18.72; H192 6.72 6.13 18.08; H193 7.05 7.79 17.52; H194 7.73 8.91 20.23; H195 6.08 9.28 20.77; H196 6.59 9.70 19.11; C197 2.50 4.82 19.14; N198 3.92 5.21 19.13; C199 4.65 4.40 20.11; H200 1.95 5.37 18.38; H201 2.01 4.99 20.11; H202 2.42 3.75 18.91; H203 5.71 4.70 20.14; H204 4.61 3.34 19.82; H205 4.25 4.49 21.13", "the saddle": "Ga127 5.46 7.82 15.61; O155 4.33 7.52 17.07; H161 3.62 8.32 17.63; Sn169 4.31 7.09 19.43; C170 3.04 9.83 19.45; N171 2.93 8.57 18.71; C172 1.53 8.22 18.44; H173 2.62 9.75 20.46; H174 2.53 10.63 18.90; H175 4.09 10.12 19.54; H176 1.49 7.37 17.75; H177 1.03 9.07 17.97; H178 0.96 7.95 19.33; C179 4.97 6.96 22.43; N180 3.99 7.36 21.44; C181 2.65 7.34 21.98; H182 5.96 6.90 21.99; H183 4.74 5.98 22.89; H184 5.00 7.69 23.26; H185 2.35 6.35 22.36; H186 2.54 8.05 22.81; H187 1.92 7.63 21.22; C188 7.13 6.94 18.39; N189 6.32 7.41 19.49; C190 6.76 8.72 19.95; H191 8.18 6.84 18.71; H192 6.80 5.96 18.03; H193 7.14 7.63 17.52; H194 7.79 8.65 20.31; H195 6.13 9.06 20.78; H196 6.73 9.48 19.15; C197 2.42 4.78 18.94; N198 3.85 5.07 19.08; C199 4.42 4.26 20.17; H200 1.99 5.32 18.09; H201 1.82 5.01 19.83; H202 2.30 3.70 18.74; H203 5.48 4.50 20.30; H204 4.34 3.20 19.90; H205 3.91 4.42 21.13", "the path's end": "Ga127 5.45 7.81 15.64; O155 4.30 7.50 17.07; H161 3.29 9.39 17.98; Sn169 4.41 7.35 19.14; C170 2.77 10.09 19.81; N171 2.86 9.00 18.82; C172 1.53 8.50 18.40; H173 2.29 9.72 20.72; H174 2.19 10.92 19.39; H175 3.77 10.44 20.05; H176 1.67 7.79 17.59; H177 0.90 9.33 18.05; H178 1.03 8.01 19.23; C179 5.11 7.35 22.15; N180 4.07 7.64 21.18; C181 2.77 7.39 21.74; H182 6.10 7.40 21.70; H183 5.00 6.34 22.60; H184 5.07 8.07 22.99; H185 2.66 6.36 22.14; H186 2.56 8.06 22.59; H187 1.97 7.53 21.01; C188 7.26 7.21 18.25; N189 6.41 7.73 19.29; C190 6.83 9.04 19.73; H191 8.30 7.13 18.61; H192 6.95 6.21 17.92; H193 7.31 7.86 17.34; H194 7.84 8.98 20.17; H195 6.16 9.42 20.51; H196 6.87 9.78 18.92; C197 2.48 4.99 18.96; N198 3.91 5.29 19.02; C199 4.53 4.56 20.13; H200 2.01 5.54 18.13; H201 1.95 5.24 19.89; H202 2.34 3.92 18.78; H203 5.59 4.81 20.21; H204 4.45 3.48 19.94; H205 4.05 4.77 21.10"}, "notes_on_the_results": {"doubts": ["Another proposed path, which might be lower, came to nothing in DFT. It reacted in another way first.", "This path's product lies 1.2 eV above the lowest that was found in r²SCAN+rVV10, so the rise to it is this path's alone, and the step's may be far lower."]}, "run_times": ["search for the step's paths with the learned potential PET-MAD and D3(BJ) (205 atoms): 14,313 s on 16 vCPUs (AMD EPYC).", "first guesses at the step's saddles with the learned potential PET-MAD and D3(BJ) (205 atoms): 1,184 s on 16 vCPUs (AMD EPYC).", "searches for saddles and their ends with a learned potential, and not DFT, 3 runs (205 atoms): 39 to 304 s each on one shared H100.", "turning groups about their bonds, with no energies: 4 s on 4 vCPUs (Intel Xeon).", "relaxations with a learned potential, and not DFT, 2 runs (195 to 205 atoms): 45 to 69 s each on one shared H100.", "checks of the proposed structures with the learned potential PET-MAD and D3(BJ), 2 runs (205 atoms): 79 to 639 s each on 8 vCPUs (Intel Xeon).", "r²SCAN+rVV10 relaxation in VASP, with the learned potential PET-MAD choosing the steps, 12 runs (168 to 205 atoms): 1,070 to 11,877 s each on 32 vCPUs (AMD EPYC, Intel Xeon).", "r²SCAN+rVV10 single point in VASP, after a rough start in RPBE, 15 runs (168 to 205 atoms): 730 to 1,325 s each on 32 vCPUs (AMD EPYC, Intel Xeon).", "r²SCAN+rVV10 relaxation of a molecule in VASP, with the learned potential PET-MAD choosing the steps, 5 runs (10 to 37 atoms): 194 to 3,261 s each on 8 vCPUs (AMD EPYC).", "r²SCAN+rVV10 single point of a molecule in VASP, after a rough start in RPBE, 3 runs (10 to 37 atoms): 152 to 3,541 s each on 8 vCPUs (AMD EPYC).", "r²SCAN+rVV10 search for saddles and their ends in VASP, with the learned potential PET-MAD choosing the steps (205 atoms): 40,560 s on 32 vCPUs (Intel Xeon).", "search for the lowest product with the learned potential PET-MAD and D3(BJ) (205 atoms): 870 s on 16 vCPUs (AMD EPYC).", "relaxations with the learned potential PET-MAD and D3(BJ) (195 atoms): 425 s on 16 vCPUs (AMD EPYC).", "rev-vdW-DF2 single point in VASP, after a rough start in RPBE, 7 runs (168 to 205 atoms): 878 to 1,908 s each on 16 vCPUs (AMD EPYC, Intel Xeon).", "RPBE single point in VASP, after a rough start in RPBE, 7 runs (168 to 205 atoms): 500 to 1,757 s each on 16 vCPUs (AMD EPYC, Intel Xeon).", "HSE06-D3(BJ) single point in VASP, after a rough start in RPBE, 7 runs (168 to 205 atoms): 1,783 to 2,330 s each on 32 vCPUs (AMD EPYC, Intel Xeon).", "rev-vdW-DF2 single point of a molecule in VASP, after a rough start in RPBE, 2 runs (10 to 37 atoms): 52 to 3,101 s each on 8 vCPUs (AMD EPYC).", "RPBE single point of a molecule in VASP, after a rough start in RPBE, 2 runs (10 to 37 atoms): 28 to 1,656 s each on 8 vCPUs (AMD EPYC).", "HSE06-D3(BJ) single point of a molecule in VASP, after a rough start in RPBE, 2 runs (10 to 37 atoms): 45 to 210 s each on 8 vCPUs (AMD EPYC).", "r²SCAN+rVV10 force constants by finite differences in VASP, 6 runs (168 to 205 atoms): 5,031 to 47,584 s each on 32 vCPUs (AMD EPYC).", "r²SCAN+rVV10 force constants by finite differences in VASP, 2 runs (10 to 37 atoms): 1,885 to 6,824 s each on 8 vCPUs (AMD EPYC)."]}